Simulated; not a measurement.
{"formula": "AuSe", "space_group": "C2/m", "property": "plasma frequency and Fermi velocity", "method": {"name": "r²SCAN", "program": "The DFT code and BoltzTraP2 26.3.1", "known_error": "In our tests on 28 metals, its plasma frequencies missed the measured ones by 13% in the median and were mostly too high, most of all in the magnets Fe and FeSn, at 1.7 and 2.6 times the measured."}, "notes": ["BoltzTraP2 interpolated the bands from 4814 irreducible k-points. The sums over the Fermi surface are at 300 K, without spin–orbit coupling. The plasma frequency is Drude's, unscreened. All electrons are taken to have one mean free path λ, which isn't calculated. Correlations that make electrons heavier are left out.", "The remaining notes are on the crystal's structure and ground state.", "A crystal with this formula and space group has been made, but this one began from another, predicted structure, and needn't have the same arrangement of atoms."], "structure": {"cell": {"a": 5.835, "b": 7.15, "c": 4.809, "beta": 108.69}, "sites": [["Au", "4e", 0.25, 0.25, 0], ["Se", "4i", 0.2163, 0, 0.6389]], "relaxed_in": "r²SCAN", "starting_structure": "a calculated one from the Alexandria database"}, "values": {"plasma_frequency_eV": 1.7, "rms_fermi_velocity_1e5_m_per_s": 4.9, "resistivity_times_mean_free_path_1e-16_ohm_m2": 99.1, "lowest_plasma_frequency_eV": 0.75, "highest_plasma_frequency_eV": 2.73, "resistivity_times_mean_free_path_along_best_axis_1e-16_ohm_m2": 40.9, "resistivity_times_mean_free_path_along_worst_axis_1e-16_ohm_m2": 383}, "ground_state": {"method": "r²SCAN", "program": "dft", "energy_above_hull_meV_per_atom": 39, "magnetic_order": "none"}, "notes_on_the_results": {"notes": ["The plasma frequency is 2.73 eV normal to the bc plane, 0.83 along c and 0.75 along b, with a root mean square of 1.70. On their own k-mesh, these sums have 0.11 states per eV and atom at the Fermi level.", "The resistivity times λ is 40.9 × 10⁻¹⁶ Ω m² at 5° from the normal to the bc plane, 313 along b and 383 at 5° from c, with a harmonic mean of 99.1.", "The remaining notes are on the crystal's structure and ground state.", "The crystal lies 39 meV per atom above another structure of this formula, a measured one (COD 1510294) in space group C2/m too but with its atoms arranged differently."]}, "run_times": {"this_property": ["r²SCAN single point with band energies, 4 runs (4 atoms, 512 k-points): from 14 s (bands at 222 k-points) to 28 s (bands at 320 k-points) on 4 vCPUs (Intel Xeon), summing to 86 s.", "r²SCAN single point with band energies, 4 runs (4 atoms, 512 k-points): from 16 s (bands at 632 k-points) to 32 s (bands at 2,407 k-points) on 16 vCPUs (Intel Xeon), summing to 88 s.", "BoltzTraP2, band interpolation and Boltzmann transport, 3 runs (4 atoms, 2 bands): from 4 s (222 irreducible k-points) to 12 s (1,642 irreducible k-points) on 4 vCPUs (Intel Xeon), summing to 21 s.", "BoltzTraP2, band interpolation and Boltzmann transport (4 atoms, 2 bands, 4,814 irreducible k-points): 52 s on 32 vCPUs (Intel Xeon).", "Together these used 58 vCPU-minutes."]}}